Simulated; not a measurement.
{"formula": "Ba4TiIrO8", "space_group": "Cmmm", "property": "band gap and magnetic moments under pressure", "method": {"name": "r²SCAN, from cells of slightly less and more volume with the shape and atoms relaxed, at 0 K", "program": "dft", "known_error": "In our tests of r²SCAN on nine mostly stiff crystals without moments, the gap's dE/d ln V was on average 1.0 eV from the measured one and its dE/dP 7 meV per GPa, though a soft crystal's error per GPa can be many times that, and those tests say nothing of a magnet's slopes."}, "notes": ["The slopes leave out spin–orbit coupling, which can change them.", "The remaining notes are on the crystal's structure and ground state.", "The magnetic orders were compared without spin–orbit coupling, which is strong on Ir, and can change which is lowest.", "r²SCAN can choose the wrong magnetic order, or give one to a crystal that really has none."], "caution": "Some of these results are doubtful; see the notes after them.", "values": {"gap_slope_with_pressure_meV_per_GPa": -18.8, "gap_slope_with_log_volume_eV": 2.18, "least_direct_gap_slope_with_log_volume_eV": 2.16, "log_moment_slope_with_log_volume": 0.19, "hydrostatic_bulk_modulus_GPa": 116}, "structure": {"cell": {"a": 5.714, "b": 13.293, "c": 5.664}, "sites": [["Ba", "4i", 0, 0.3566, 0], ["Ba", "4j", 0, 0.1442, 0.5], ["Ti", "2a", 0, 0, 0], ["Ir", "2c", 0.5, 0, 0.5], ["O", "4i", 0, 0.1489, 0], ["O", "4j", 0, 0.3478, 0.5], ["O", "8o", 0.2451, 0, 0.2493]], "relaxed_in": "r²SCAN", "starting_structure": "a calculated one, made by putting other elements into a structure from the Materials Project or the Crystallography Open Database and relaxing it with the learned potential PET-OMat"}, "ground_state": {"method": "r²SCAN", "program": "dft", "energy_above_hull_meV_per_atom": 0, "band_gap_eV": 0.21, "band_gap_with_spin_orbit_eV": 0.16, "magnetic_order": "antiferromagnetic"}, "notes_on_the_results": {"notes": ["With 1% less and more volume (steps of 0.01 in ln V), and the shape and atoms relaxed, in the same magnetic order, the pressure changes by +1.20 and −1.12 GPa, which is a bulk modulus of 116 GPa. Each 1% of volume changes a by 0.29%, b by 0.41% and c by 0.30%.", "The r²SCAN gap changes by −21 meV when squeezed and by +22 meV when stretched, so dE/d ln V is 2.18 eV and dE/dP is −18.8 meV per GPa.", "The least direct gap changes by −21 meV when squeezed and by +22 meV when stretched, so its dE/d ln V is 2.16 eV and its dE/dP is −18.5 meV per GPa.", "The integral of the spin density's size, which is 0.08 μB per atom, changes by −0.20% when squeezed and by +0.18% when stretched, so d ln m/d ln V is 0.19.", "Its elastic constants didn't settle whether the structure is mechanically stable, and these results are for it with its symmetry kept.", "The remaining notes are on the crystal's structure and ground state.", "Without a U, the gap in r²SCAN of a compound with moments on an open d shell can be several times too narrow.", "Spin–orbit coupling takes the ground state's largest spin moment from 0.45 to 0.28 μB."]}, "run_times": {"this_property": ["r²SCAN relaxation in a fixed cell, 9 runs (28 atoms, 96 k-points, spin-polarised): from 35 s (1 step) to 1.9 min (5 steps) on 16 vCPUs (AMD EPYC), summing to 10 min.", "r²SCAN single point with band energies, 3 runs (28 atoms, 96 k-points, bands at 106 k-points, spin-polarised): 59 to 63 s each on 16 vCPUs (AMD EPYC), summing to 3.0 min.", "Together these used 3.6 vCPU-hours."]}}